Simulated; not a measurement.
{"formula": "Bi12RuO20", "space_group": "I23", "property": "orbital make-up of the electronic states", "method": {"name": "r²SCAN, with Löwdin's projections of the states", "program": "our DFT code", "known_error": "In our tests on 61 crystals, our DFT code and VASP agreed within 0.05 eV on a centre and 1 point on a share nine times in ten, but another choice of orbitals often changes a share by 10 to 60% of itself, and typically moves a centre by 0.1 eV, or by 0.3 for an early metal's d and 0.7 for a metal's p."}, "notes": ["Our DFT code projects the states on free atoms' orbitals, made orthogonal by Löwdin's method, and our own script averages over energy, so counts and shares are approximate.", "A shell's centre is the mean energy of the middle 80% of its filled states, over all its element's atoms, and its marks are the means around their 10% and 90% points. Its count includes its share of the bonds, so a formally empty shell has one too.", "What a shell has below the lowest energy that is counted, as in the 2s bands of N, O and F, is left out, so its count can be short.", "Energies are from the valence-band top, and states are counted down to −12 eV, or −17 for Bi 6s. A shell may have gaps between its marks, so its centre is a mean and needn't be a level. Weight in a distant band can pull a mark far out, and the centre too.", "The shares of the highest filled and the lowest empty state are means over any states that are degenerate with them. Those within 0.3 eV can differ, since a flatter band nearby can outweigh that state.", "The rest of the states lies in shells that aren't named, such as most elements' outer s, or in no orbital, as between the atoms. Most metals' empty p shells aren't projected on, so their neighbours' counts and shares take in part of that weight.", "These states are calculated without spin–orbit coupling, which would split Bi 6p.", "The remaining notes are on the crystal's structure and ground state.", "The gap in r²SCAN is typically 20 to 30% too narrow, by our tests.", "With spin–orbit coupling a gap in r²SCAN is usually too narrow, so it needn't be nearer the real one than the gap without."], "caution": "The crystal's structure or ground state is in some doubt; see the notes after the results.", "structure": {"cell": {"a": 10.234}, "sites": [["Bi", "24f", 0.0166, 0.176, 0.3199], ["Ru", "2a", 0, 0, 0], ["O", "8c", 0.192, 0.192, 0.192], ["O", "8c", 0.3938, 0.3938, 0.3938], ["O", "24f", 0.0117, 0.3663, 0.7458]], "relaxed_in": "r²SCAN", "starting_structure": "a calculated one from the Materials Project"}, "values": {"filled_shells": {"Bi 6s": {"electrons_per_atom": 1.7, "centre_eV": -9.97, "lower_mark_eV": -11.8, "upper_mark_eV": -2.9}, "Bi 6p": {"electrons_per_atom": 1.4, "centre_eV": -5.17, "lower_mark_eV": -6.9, "upper_mark_eV": -2.9}, "Ru 4d": {"electrons_per_atom": 6.0, "centre_eV": -3.59, "lower_mark_eV": -6.5, "upper_mark_eV": 0.0}, "O 2p": {"electrons_per_atom": 5.0, "centre_eV": -4.26, "lower_mark_eV": -7.2, "upper_mark_eV": -2.5}}, "shares_within_0.3_eV_of_the_valence_band_top_percent": {"Ru 4d": 53, "O 2p": 37, "Bi 6p": 7, "Bi 6s": 1, "the rest": 2}, "shares_within_0.3_eV_of_the_conduction_band_bottom_percent": {"Bi 6p": 35, "Ru 4d": 29, "O 2p": 22, "Bi 6s": 2, "the rest": 12}, "shares_of_the_highest_filled_state_percent": {"Ru 4d": 54, "O 2p": 40, "Bi 6p": 4, "Bi 6s": 1, "the rest": 2}, "shares_of_the_lowest_empty_state_percent": {"Bi 6p": 62, "O 2p": 11, "Bi 6s": 8, "Ru 4d": 3, "the rest": 15}}, "ground_state": {"method": "r²SCAN", "program": "our DFT code", "energy_above_hull_meV_per_atom": 41, "magnetic_order": "none"}, "notes_on_the_results": {"notes": ["The remaining notes are on the crystal's structure and ground state.", "One compound that might be among its lowest competing phases, Bi₁₅Ru₁₆O₅₅ (from the Materials Project, space group Cm, with 172 atoms in its primitive cell), went uncalculated, so the energy above the hull may be too low.", "The ground state's band edges weren't searched for again with spin–orbit coupling, so its gap with that may be too wide."]}, "run_times": {"this_property": ["Our DFT code, r²SCAN single point with density of states (33 atoms, 4×4×4 k-mesh, 8×8×8 k-mesh for the density of states): 64 s on 16 vCPUs (AMD EPYC)."]}}